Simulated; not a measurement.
{"formula": "In2O(PO4)", "space_group": "P-1", "property": "effective masses", "method": {"name": "r²SCAN without spin–orbit coupling or phonons, as the bare bands' conductivity masses, averaged over each edge's carriers at 300 K", "program": "The DFT code and BoltzTraP2 26.3.1"}, "notes": ["A carrier's mass is the harmonic mean over directions.", "The distance to the next band is the least at one k-point, among the states within 0.1 eV of the edge.", "Coordinates of k are in the reciprocal axes of the conventional cell.", "The remaining notes are on the crystal's structure and ground state.", "The gap in r²SCAN is typically 20 to 30% too narrow, by our tests."], "caution": "Some of these results are doubtful; see the notes after them.", "values": {"electron_mass_mₑ": 0.67, "electron_masses_by_direction_mₑ": {"at 11° from b": 0.36, "at 13° from a": 0.71, "at 17° from the normal to the ab plane": 3.6}, "electron_density_of_states_mass_mₑ": 0.93, "effective_density_of_conduction_states_at_300_K_per_cm3": 2.3e+19, "conduction_bottom_at": "zone-boundary point k = (0, 0.5, 0)", "distance_to_the_next_conduction_band_eV": 2.27, "hole_mass_mₑ": 3.6, "hole_masses_by_direction_mₑ": {"at 32° from b": 2.2, "at 36° from a": 4.1, "at 11° from the normal to the ab plane": 7.2}, "hole_density_of_states_mass_mₑ": 5.6, "effective_density_of_valence_states_at_300_K_per_cm3": 3.3e+20, "valence_top_at": "near k = (0.46, 0.37, −0.33)", "distance_to_the_next_valence_band_eV": 0.78}, "structure": {"cell": {"a": 5.259, "b": 6.369, "c": 6.832, "alpha": 107.65, "beta": 109.26, "gamma": 95.76}, "sites": [["In", "2i", 0.0693, 0.2878, 0.0127], ["In", "2i", 0.3332, 0.8689, 0.7296], ["P", "2i", 0.3341, 0.3195, 0.6042], ["O", "2i", 0.1014, 0.3063, 0.3896], ["O", "2i", 0.2087, 0.1752, 0.7112], ["O", "2i", 0.256, 0.9865, 0.0359], ["O", "2i", 0.4214, 0.7673, 0.4374], ["O", "2i", 0.4433, 0.5639, 0.7749]], "relaxed_in": "r²SCAN", "starting_structure": "a measured one from the Crystallography Open Database"}, "ground_state": {"method": "r²SCAN", "program": "dft", "energy_above_hull_meV_per_atom": 0, "magnetic_order": "none"}, "notes_on_the_results": {"on_the_method": {"known_error": "We have no test on bands as narrow as its holes', whose masses depend strongly on the functional, and whose real carriers often hop as small polarons, while in our tests the electrons' masses of 12 semiconductors were 8% off HSE06's."}}, "run_times": {"this_property": ["r²SCAN single point with band energies, 5 runs (16 atoms, 48 k-points): from 9 s (bands at 148 k-points) to 29 s (bands at 265 k-points) on 16 vCPUs, summing to 89 s.", "r²SCAN single point with band energies (16 atoms, 48 k-points, bands at 1 k-point): 6 s on 4 vCPUs (AMD EPYC).", "BoltzTraP2, band interpolation and Boltzmann transport (16 atoms, 2 bands, 677 irreducible k-points): 10 s on 4 vCPUs (Intel Xeon).", "Together these used 25 vCPU-minutes."]}}